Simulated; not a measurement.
{"formula": "AgGaS2", "space_group": "I-42d", "property": "relaxed structure and ground state", "method": {"name": "optB86b-vdW", "program": "VASP 6.6.1", "in_general": "The crystal is relaxed with density functional theory in VASP, a plane-wave PAW code, using optB86b-vdW, a nonlocal van der Waals functional, with spin. DFT starts from a learned potential's guess (PET-MAD or PET-OMat) where that lies near the starting structure, and from the starting structure too where the guess goes far. A few collinear magnetic orders are tried wherever a moment survives, and the relaxation keeps the starting symmetry unless such an order lowers it. All this is at 0 K, for perfectly ordered crystals, without zero-point energy, spin–orbit coupling or a Hubbard U. VASP gives the energies, forces and stresses, and our own optimiser moves the atoms and the cell, with the stress corrected for the finite cutoff."}, "values": {"volume_Å3_per_atom": 21.59, "density_g_per_cm3": 4.65, "formation_energy_eV_per_atom": -0.519, "band_gap_eV": 0.94, "least_direct_gap_eV": 0.94, "magnetic_order": "none"}, "structure": {"cell": {"a": 5.75, "c": 10.445}, "sites": [["Ag", "4a", 0, 0, 0], ["Ga", "4b", 0, 0, 0.5], ["S", "8d", 0.2848, 0.25, 0.125]], "relaxed_in": "optB86b-vdW", "starting_structure": "a measured one from the Crystallography Open Database", "before_relaxation": {"space_group": "I-42d", "cell": {"a": 5.743, "c": 10.26}, "sites": [["Ag", "4a", 0, 0, 0], ["Ga", "4b", 0, 0, 0.5], ["S", "8d", 0.28, 0.25, 0.125]]}}, "measured": ["Measured at an unlisted temperature: a = 5.743 Å and c = 10.260 Å (Hahn et al., Zeitschrift für anorganische und allgemeine Chemie, 1953; COD 1509348). The relaxed volume is 2.0% larger. In the measured cell, the relaxed fractional coordinates put every atom within 0.03 Å of its measured place."], "notes_on_the_results": {"notes": ["Relaxed AgGaS₂: space group I-42d, 8 atoms in the primitive cell, 21.59 Å³ per atom, 4.65 g/cm³", "Neighbours: Ag has 4 S at 2.54 Å [AgS₄ tetrahedron, angles 105 to 118°]. Ga has 4 S at 2.30 Å [GaS₄ tetrahedron]. S has 2 Ga at 2.30 Å (115° apart) and 2 Ag at 2.54 Å. The shortest Ag–Ag distance is 3.88 Å, Ag–Ga 3.88 Å and Ga–Ga 3.88 Å.", "Formation energy: −0.519 eV per atom, from fcc Ag (space group Fm-3m), α-Ga (space group Cmce) and orthorhombic S₈ (space group Fddd).", "Magnetism: no moments survive from a start with parallel spins.", "Band gap (optB86b-vdW): 0.94 eV, direct, at Γ."]}, "run_times": {"this_calculation": ["VASP, optB86b-vdW single point, 3 runs (8 atoms): from 40 s (32 k-points, spin-polarised, light settings) to 66 s (128 k-points) on 16 vCPUs (AMD EPYC), summing to 2.6 min.", "The learned potential PET-OMat, finite-difference Hessian to precondition DFT's relaxation (8 atoms): 12 s on 4 vCPUs (AMD EPYC).", "VASP, optB86b-vdW relaxation (8 atoms, 75 k-points, 3 steps): 86 s on 16 vCPUs (AMD EPYC).", "VASP, optB86b-vdW single point with band energies (8 atoms, 147 k-points, bands at 93 k-points): 92 s on 16 vCPUs (AMD EPYC).", "Together these used 89 vCPU-minutes."]}}